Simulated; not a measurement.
{"formula": "ThCmO4", "space_group": "I4_1/amd", "property": "magnetic ordering temperature, exchange couplings and magnons", "method": {"name": "r²SCAN linear response, with a classical Monte Carlo", "program": "The DFT code and UppASD 6.0.2", "known_error": "Our tests had too few crystals with such spins to give its error."}, "notes": ["The spins are turned slightly, with all the electrons free to relax, and the energy is mapped on E = −Σ J e·e over pairs of unit vectors, so a positive J favours parallel spins.", "The response is on a k-mesh of 216 points, with 132 empty bands and a smearing of 0.05 eV.", "The Curie–Weiss temperature is much rougher than an ordering temperature, and can have the wrong sign where couplings compete.", "With the same couplings, quantum spins S would have mean-field and Curie–Weiss temperatures (S + 1)/S times as large as these classical ones.", "The remaining notes are on the crystal's structure and ground state.", "Nearly all the compounds of Cm from which the hull is built are copies of like elements' compounds, so a missing competing phase is likelier than usual.", "A partly filled 5f shell has several states in r²SCAN, and a calculation can end in one that is up to 0.1 eV per atom above the lowest, with another gap and another ranking of the magnetic orders.", "The ground state's moments on curium are the spins alone, without the orbital moments that spin–orbit coupling brings. The real moments on curium, and their order, may be quite different, or they may vanish.", "r²SCAN puts the filled 5f levels of curium too high and the empty ones too low, so the real gap may be much wider than r²SCAN's, as it was by 1.5 to 2 eV in our tests of three dioxides.", "r²SCAN can choose the wrong magnetic order, or give one to a crystal that really has none."], "caution": "Some of these results are doubtful; see the notes after them.", "values": {"neel_temperature_K": null}, "structure": {"origin_choice": 2, "cell": {"a": 5.503, "c": 11.015}, "sites": [["Th", "4a", 0, 0.75, 0.125], ["Cm", "4b", 0, 0.25, 0.375], ["O", "16f", 0.2557, 0, 0]], "relaxed_in": "r²SCAN", "starting_structure": "a guess, made by putting other elements into another crystal's structure, with its cell estimated from like compounds, by learned potentials and a fit to DFT's volumes"}, "ground_state": {"method": "r²SCAN", "program": "dft", "energy_above_hull_meV_per_atom": 22, "magnetic_order": "antiferromagnetic"}, "notes_on_the_results": {"notes": ["Because of the f moments of Cm, none of the figures below is given as a value.", "In this calculation it is an insulator, with a gap of 0.43 eV. That is judged on a k-mesh, between whose points so narrow a gap may close. Its spins are Cm 6.01 μB, with what they induce around them. Spin–orbit coupling is left out, and the functional describes the f moments of Cm badly, so what follows may be far from the truth.", "The chief couplings in meV, each with the first atom's number of such neighbours and how their spins lie: Cm–Cm −7.00 (4 at 3.89 Å, opposed), −0.75 (4 at 5.50 Å, parallel), +0.12 (8 at 6.74 Å, opposed), +0.09 (8 at 6.74 Å, parallel).", "All of one atom's couplings add up to: Cm +24.3 meV. In such a sum each counts as positive where it favours this order. The model fades them out between 7 and 14 Å, and each sum is of the faded ones, though the chief couplings are given whole. In the model, parallel spins lie 27 meV per spin above this order, with the structure held.", "In the model this order is stable against every small turn, so no spiral, canting or other order lies lower.", "In a classical Monte Carlo (UppASD) it orders at 51 K, against 94 K in mean field. The Curie–Weiss temperature is −115 K for these classical spins.", "Magnons, by UppASD's linear spin-wave theory without anisotropy: their band is 9.4 meV wide, and long waves travel at 3.9 km/s in the fastest direction and 1.5 in the slowest.", "In our tests this response put near neighbours' couplings up to about 4 meV too far in favour of the order that it started from. With couplings as weak as these, that can decide whether the order is stable, and raise its temperature and its magnons' energies and speeds."]}, "run_times": {"this_property": ["r²SCAN single point (12 atoms, 5×5×5 k-mesh, spin-polarised, light settings): 37 s on 4 vCPUs (Intel Xeon).", "r²SCAN single point with exchange couplings (12 atoms, 6×6×6 k-mesh, spin-polarised): 4.2 min on 16 vCPUs (Intel Xeon).", "UppASD, classical Heisenberg Monte Carlo temperature scan with the model's ground state and spin waves (2 spins and 126 couplings per cell, supercells of some thousands of spins): 37 s on 16 vCPUs (AMD EPYC).", "Together these used 79 vCPU-minutes."]}}